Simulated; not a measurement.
{"formula": "Hf2VFe5B2", "space_group": "P4/mbm", "property": "plasma frequency and Fermi velocity", "method": {"name": "r²SCAN", "program": "The DFT code and BoltzTraP2 26.3.1", "known_error": "In our tests on 28 metals, its plasma frequencies missed the measured ones by 13% in the median and were mostly too high, most of all in the magnets Fe and FeSn, at 1.7 and 2.6 times the measured."}, "notes": ["BoltzTraP2 interpolated the bands from 255 irreducible k-points. The sums over the Fermi surface are at 300 K, without spin–orbit coupling. The plasma frequency is Drude's, unscreened. All electrons are taken to have one mean free path λ, which isn't calculated. Correlations that make electrons heavier are left out.", "These are the figures of the magnetic order that is given, and can change much with that order.", "The remaining notes are on the crystal's structure and ground state.", "r²SCAN puts the magnetic metals Cr, Fe and Co too low in energy beside many of their compounds, so one that has been made can seem unstable, most of all where that element is among its competing phases."], "caution": "The crystal's structure or ground state is in some doubt; see the notes after the results.", "structure": {"cell": {"a": 8.747, "c": 2.916}, "sites": [["Hf", "4g", 0.1757, 0.6757, 0], ["V", "2a", 0, 0, 0], ["Fe", "2c", 0, 0.5, 0.5], ["Fe", "8j", 0.0675, 0.2162, 0.5], ["B", "4g", 0.3792, 0.8792, 0]], "relaxed_in": "r²SCAN", "starting_structure": "a calculated one from the Alexandria database"}, "values": {"plasma_frequency_eV": 2.21, "rms_fermi_velocity_1e5_m_per_s": 2.44, "resistivity_times_mean_free_path_1e-16_ohm_m2": 26.4, "lowest_plasma_frequency_eV": 2.14, "highest_plasma_frequency_eV": 2.34, "resistivity_times_mean_free_path_along_best_axis_1e-16_ohm_m2": 21.2, "resistivity_times_mean_free_path_along_worst_axis_1e-16_ohm_m2": 30.1, "spin_polarisation_of_current_percent": -5}, "ground_state": {"method": "r²SCAN", "program": "dft", "energy_above_hull_meV_per_atom": 182, "magnetic_order": "ferrimagnetic", "kind_of_order_is_decided_in_this_method": false}, "notes_on_the_results": {"notes": ["The plasma frequency is 2.14 eV in the ab plane and 2.34 along c, with a root mean square of 2.21.", "The resistivity times λ is 30.1 × 10⁻¹⁶ Ω m² in the ab plane and 21.2 along c, with a harmonic mean of 26.4.", "The mean plasma frequency is 1.52 eV for the majority spin and 1.60 eV for the minority spin, which add in squares. In these sums the two spins have 0.13 and 0.22 states per eV and atom, with root-mean-square velocities of 2.74 and 2.25 × 10⁵ m/s. With one relaxation time, the current's spin polarisation is 5%, in favour of the minority spin.", "The remaining notes are on the crystal's structure and ground state.", "The magnetic order is undecided, since the lowest states are too close to rank with confidence. DFT often gives a metal weak moments that the real one lacks, so this one's may not be real."]}, "run_times": {"this_property": ["r²SCAN single point with band energies, 5 runs (20 atoms, 384 k-points, spin-polarised): from 44 s (bands at 255 k-points) to 83 s (bands at 320 k-points) on 16 vCPUs, summing to 5.0 min.", "BoltzTraP2, band interpolation and Boltzmann transport, 3 runs (20 atoms): from 4 s (20 bands, 50 irreducible k-points) to 5 s (21 bands, 112 irreducible k-points) on 4 vCPUs (AMD EPYC), summing to 13 s.", "Together these used 80 vCPU-minutes."]}}